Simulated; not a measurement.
{"formula": "Cu2Cd3Cl8", "space_group": "C2/m", "property": "spin–orbit splittings at the band edges", "method": {"name": "r²SCAN with spin–orbit coupling", "program": "dft", "known_error": "In our tests on 11 semiconductors with no atom heavier than tellurium, r²SCAN's split-off energies were typically 5% under the measured ones (in Carrier and Wei, arXiv:cond-mat/0403409), while its gaps are usually too narrow, and its spin splittings have had only one test against measurement (Sakano et al., arXiv:1205.3005)."}, "notes": ["The bands, and so the gap, were made self-consistent with spin–orbit coupling, with no atom moved.", "The crystal has an inversion, which with time reversal keeps every level twofold, so no band's spins are split.", "Coordinates of k are in the reciprocal axes of the conventional cell.", "The remaining notes are on the crystal's structure and ground state.", "r²SCAN binds monovalent Cu in halides too weakly against divalent Cu and the metal, by 0.3 to 0.5 eV for each Cu atom in our tests against measurement. So it makes the real CuCl, CuBr and CuI unstable, and halides with less Cu too stable.", "r²SCAN+rVV10 puts Cu's and Ag's filled d levels too high, so such a compound's gap is typically 1 to 2 eV too narrow, and can close."], "values": {"r²SCAN_gap_without_the_coupling_eV": 1.9, "r²SCAN_gap_with_the_coupling_eV": 1.86, "valence_top_at": "zone-boundary point k = (1, 0, 0)", "conduction_bottom_at": "Γ", "valence_spin_splitting_meV": 0, "valence_spin_splitting_coefficient_α_eV_Å": 0, "conduction_spin_splitting_meV": 0, "conduction_spin_splitting_coefficient_α_eV_Å": 0}, "structure": {"cell": {"a": 12.49, "b": 7.635, "c": 6.601, "beta": 110.73}, "sites": [["Cu", "4i", 0.3863, 0, 0.923], ["Cd", "2a", 0, 0, 0], ["Cd", "4h", 0, 0.2542, 0.5], ["Cl", "4i", 0.1248, 0, 0.7488], ["Cl", "4i", 0.3726, 0, 0.2542], ["Cl", "8j", 0.1251, 0.245, 0.2539]], "relaxed_in": "r²SCAN+rVV10", "starting_structure": "a calculated one from the Alexandria database"}, "ground_state": {"method": "r²SCAN+rVV10", "program": "dft", "energy_above_hull_meV_per_atom": 12, "magnetic_order": "none"}, "notes_on_the_results": {"notes": ["Without the coupling, the valence edge at the zone-boundary point k = (1, 0, 0) has three levels within 134 meV. With it, the second pair of levels there lies 111 meV lower than the first, and the third 175 meV lower. The closest fit to one threefold level has a split-off energy of 83 meV. That doesn't count as a value, since without the coupling another level lies only 36 meV beyond them, and may be among those pairs.", "Without the coupling, the conduction edge isn't a threefold level that lies clear of the other bands, so it gets no split-off energy."]}, "run_times": {"this_property": ["r²SCAN single point, 2 runs (13 atoms): 18 s (32 k-points) and 44 s (144 k-points) on 4 vCPUs (Intel Xeon).", "r²SCAN single point with band energies (13 atoms, 32 k-points, bands at 75 k-points): 14 s on 16 vCPUs (Intel Xeon).", "r²SCAN single point with band energies (13 atoms, 32 k-points, bands at 10 k-points): 17 s on 4 vCPUs (Intel Xeon).", "r²SCAN+SOC single point with band energies (13 atoms, 32 k-points, with a search for the band edges over many further k-points): 15 s on 16 vCPUs (AMD EPYC).", "Together these used 13 vCPU-minutes."]}}